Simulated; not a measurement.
{"material": "amorphous In₀.₆Y₀.₄O₁.₅ on GaN", "family": "amorphous insulators on GaN and silicon carbide", "design": {"channel": "GaN", "host": "In", "guest": "Y", "share": 0.4, "nitrogen": 0}, "what": "one periodic stack of amorphous In₀.₆Y₀.₄O₁.₅ and GaN(0001), with two interfaces", "formula": "Ga120In28Y18H18N120O78", "method": "Quenched from the melt with the learned potential PET-MAD, and partly relaxed in r²SCAN with the channel's inner planes held. The barriers use this stack's line-up, HSE06 edges for the channel, and dielectric-dependent PBE0 edges for the vibrating glass. The channel is two mirrored halves, whose backs are capped with hydrogen and face each other across a gap.", "check_against_measurements": {"summary": "Barriers for holes were compared with 18 photoemission values from three groups, mostly of simple oxides on GaN. A change of insulator within one group's values was 0.63 eV off, against 1.03 eV for predicting no change, but among the metal oxides alone it was hardly better than predicting no change. Barriers for electrons failed the same check (1.6 eV off, no better than no change), and oxynitrides, the interface's own dipole and the other properties are unchecked.", "properties": {"barrier for holes": {"bar": "missed, with an error in a change of 0.63 eV, where 0.5 was allowed and predicting no change gives 1.03", "least_change_taken_as_resolved": "0.65 eV"}}, "failed": {"barrier for electrons": "an error in a change of 1.63 eV, against a bar of 0.50 and 1.60 for predicting no change"}}, "known_limit": "Against 12 measured cases on GaN and SiC, ten of this method's conduction edges were within about 0.8 eV, as often high as low. MgO's was about 3 eV too low, and that of an oxide of Al and Ti 1.5 eV too high. So a change in the barrier for electrons between insulators was no better than predicting none.", "caveats": ["By our own rule, a cell is partly crystallised if its cations' strongest Bragg peak is over half a perfect crystal's. Glassy ones have 0.15 to 0.4 of it, and some lie between.", "The hybrid's gaps of these glasses can miss those of real films by about 2 eV either way. Silica's is 9.9 eV against a measured 8.9 (Afanas'ev and Stesmans, 2000), and MgO's barriers on GaN are 2.3 eV for holes and 0.1 for electrons, against a measured 1.2 and 2.8 (Supardan and colleagues, 2019)."], "quench_ps": 13.8, "partly_crystallised": false, "strongest_bragg_peak_of_the_cations": 0.306, "barriers_ev": {"electrons": -0.313, "holes": 0.911}, "r2scan_gap_at_one_k_point_ev": 1.981, "largest_force_left_ev_angstrom": 0.095, "structure_from_learned_potential": {"lattice_angstrom": [[9.567, 5.524, 0.0], [-9.567, 5.524, 0.0], [0.0, 0.0, 47.816]], "sites_fractional": [["Ga", 0.9995, 0.5015, 0.5883], ["Ga", 0.1665, 0.8316, 0.5859], ["Ga", 0.0029, 0.0011, 0.5861], ["Ga", 0.1632, 0.3336, 0.5877], ["Ga", 0.3318, 0.6677, 0.5879], ["Ga", 0.3321, 0.1605, 0.5885], ["Ga", 0.4943, 0.4977, 0.5873], ["Ga", 0.6643, 0.8331, 0.5881], ["Ga", 0.4986, 0.0012, 0.5881], ["Ga", 0.6641, 0.3431, 0.5864], ["Ga", 0.8298, 0.6675, 0.5846], ["Ga", 0.8344, 0.169, 0.5865], ["N", 0.1654, 0.6645, 0.5732], ["N", 0.3339, 0.9982, 0.5734], ["N", 0.1685, 0.169, 0.5739], ["N", 0.3297, 0.5003, 0.5741], ["N", 0.4995, 0.8356, 0.5742], ["N", 0.4944, 0.3319, 0.5732], ["N", 0.66, 0.6657, 0.5734], ["N", 0.8326, 0.0004, 0.574], ["N", 0.6658, 0.1711, 0.575], ["N", 0.8345, 0.5021, 0.5731], ["N", 0.9997, 0.8336, 0.5726], ["N", 0.9989, 0.3348, 0.5736], ["Ga", 0.1666, 0.666, 0.5328], ["Ga", 0.3338, 0.0002, 0.5327], ["Ga", 0.1676, 0.1675, 0.533], ["Ga", 0.3328, 0.5001, 0.5331], ["Ga", 0.4998, 0.8336, 0.5332], ["Ga", 0.4988, 0.3329, 0.5327], ["Ga", 0.665, 0.6665, 0.5326], ["Ga", 0.8331, 0.9997, 0.5329], ["Ga", 0.6662, 0.1671, 0.5332], ["Ga", 0.8341, 0.4999, 0.5325], ["Ga", 0.0004, 0.8336, 0.5322], ["Ga", 0.0003, 0.3339, 0.5328], ["N", 0.0, 0.5, 0.5191], ["N", 0.1667, 0.8333, 0.5191], ["N", 0.0, 0.0, 0.5191], ["N", 0.1667, 0.3333, 0.5191], ["N", 0.3333, 0.6667, 0.5191], ["N", 0.3333, 0.1667, 0.5191], ["N", 0.5, 0.5, 0.5191], ["N", 0.6667, 0.8333, 0.5191], ["N", 0.5, 0.0, 0.5191], ["N", 0.6667, 0.3333, 0.5191], ["N", 0.8333, 0.6667, 0.5191], ["N", 0.8333, 0.1667, 0.5191], ["Ga", 0.0, 0.5, 0.4782], ["Ga", 0.1667, 0.8333, 0.4782], ["Ga", 0.0, 0.0, 0.4782], ["Ga", 0.1667, 0.3333, 0.4782], ["Ga", 0.3333, 0.6667, 0.4782], ["Ga", 0.3333, 0.1667, 0.4782], ["Ga", 0.5, 0.5, 0.4782], ["Ga", 0.6667, 0.8333, 0.4782], ["Ga", 0.5, 0.0, 0.4782], ["Ga", 0.6667, 0.3333, 0.4782], ["Ga", 0.8333, 0.6667, 0.4782], ["Ga", 0.8333, 0.1667, 0.4782], ["N", 0.1667, 0.6667, 0.4648], ["N", 0.3333, 1.0, 0.4648], ["N", 0.1667, 0.1667, 0.4648], ["N", 0.3333, 0.5, 0.4648], ["N", 0.5, 0.8333, 0.4648], ["N", 0.5, 0.3333, 0.4648], ["N", 0.6667, 0.6667, 0.4648], ["N", 0.8333, 1.0, 0.4648], ["N", 0.6667, 0.1667, 0.4648], ["N", 0.8333, 0.5, 0.4648], ["N", 0.0, 0.8333, 0.4648], ["N", 1.0, 0.3333, 0.4648], ["Ga", 0.1667, 0.6667, 0.4238], ["Ga", 0.3333, 1.0, 0.4238], ["Ga", 0.1667, 0.1667, 0.4238], ["Ga", 0.3333, 0.5, 0.4238], ["Ga", 0.5, 0.8333, 0.4238], ["Ga", 0.5, 0.3333, 0.4238], ["Ga", 0.6667, 0.6667, 0.4238], ["Ga", 0.8333, 1.0, 0.4238], ["Ga", 0.6667, 0.1667, 0.4238], ["Ga", 0.8333, 0.5, 0.4238], ["Ga", 0.0, 0.8333, 0.4238], ["Ga", 1.0, 0.3333, 0.4238], ["N", 0.0, 0.5, 0.4105], ["N", 0.1667, 0.8333, 0.4105], ["N", 0.0, 0.0, 0.4105], ["N", 0.1667, 0.3333, 0.4105], ["N", 0.3333, 0.6667, 0.4105], ["N", 0.3333, 0.1667, 0.4105], ["N", 0.5, 0.5, 0.4105], ["N", 0.6667, 0.8333, 0.4105], ["N", 0.5, 0.0, 0.4105], ["N", 0.6667, 0.3333, 0.4105], ["N", 0.8333, 0.6667, 0.4105], ["N", 0.8333, 0.1667, 0.4105], ["Ga", 0.0, 0.5, 0.3695], ["Ga", 0.1667, 0.8333, 0.3695], ["Ga", 0.0, 0.0, 0.3695], ["Ga", 0.1667, 0.3333, 0.3695], ["Ga", 0.3333, 0.6667, 0.3695], ["Ga", 0.3333, 0.1667, 0.3695], ["Ga", 0.5, 0.5, 0.3695], ["Ga", 0.6667, 0.8333, 0.3695], ["Ga", 0.5, 0.0, 0.3695], ["Ga", 0.6667, 0.3333, 0.3695], ["Ga", 0.8333, 0.6667, 0.3695], ["Ga", 0.8333, 0.1667, 0.3695], ["N", 0.1667, 0.6667, 0.3561], ["N", 0.3333, 1.0, 0.3561], ["N", 0.1667, 0.1667, 0.3561], ["N", 0.3333, 0.5, 0.3561], ["N", 0.5, 0.8333, 0.3561], ["N", 0.5, 0.3333, 0.3561], ["N", 0.6667, 0.6667, 0.3561], ["N", 0.8333, 1.0, 0.3561], ["N", 0.6667, 0.1667, 0.3561], ["N", 0.8333, 0.5, 0.3561], ["N", 0.0, 0.8333, 0.3561], ["N", 1.0, 0.3333, 0.3561], ["H", 0.3333, 1.0, 0.3348], ["H", 0.1667, 0.1667, 0.3348], ["H", 0.3333, 0.5, 0.3348], ["H", 0.5, 0.8333, 0.3348], ["H", 0.6667, 0.6667, 0.3348], ["H", 0.6667, 0.1667, 0.3348], ["H", 0.8333, 0.5, 0.3348], ["H", 0.0, 0.8333, 0.3348], ["H", 1.0, 0.3333, 0.3348], ["Ga", 1.0, 0.4989, 0.9979], ["Ga", 0.1717, 0.8311, 0.9967], ["Ga", 0.0014, 0.9997, 0.0077], ["Ga", 0.1633, 0.3297, 0.9978], ["Ga", 0.3365, 0.6627, 0.9992], ["Ga", 0.3346, 0.1635, 0.0008], ["Ga", 0.4995, 0.4969, 0.0014], ["Ga", 0.6649, 0.8324, 0.0002], ["Ga", 0.4993, 0.9997, 0.0005], ["Ga", 0.6677, 0.3319, 0.9999], ["Ga", 0.831, 0.6674, 0.9976], ["Ga", 0.833, 0.1708, 0.0009], ["N", 0.1682, 0.6645, 0.0119], ["N", 0.3308, 0.9957, 0.0135], ["N", 0.1681, 0.1669, 0.0139], ["N", 0.3299, 0.4939, 0.0132], ["N", 0.4993, 0.8316, 0.0134], ["N", 0.5002, 0.3306, 0.014], ["N", 0.6671, 0.6673, 0.0134], ["N", 0.8336, 0.0005, 0.0136], ["N", 0.6649, 0.1656, 0.0144], ["N", 0.8356, 0.5033, 0.0123], ["N", 0.0029, 0.8315, 0.0121], ["N", 0.0017, 0.3355, 0.0132], ["Ga", 0.1668, 0.6661, 0.0531], ["Ga", 0.3327, 0.9988, 0.0541], ["Ga", 0.1691, 0.1693, 0.0551], ["Ga", 0.3325, 0.4992, 0.0539], ["Ga", 0.4993, 0.8328, 0.0542], ["Ga", 0.5007, 0.3331, 0.0544], ["Ga", 0.6672, 0.6667, 0.0541], ["Ga", 0.8315, 0.0002, 0.0551], ["Ga", 0.666, 0.1668, 0.0546], ["Ga", 0.8341, 0.5003, 0.0534], ["Ga", 0.0007, 0.8305, 0.0543], ["Ga", 0.001, 0.3346, 0.0538], ["N", 0.0, 0.5, 0.0677], ["N", 0.1667, 0.8333, 0.0677], ["N", 0.0, 0.0, 0.0677], ["N", 0.1667, 0.3333, 0.0677], ["N", 0.3333, 0.6667, 0.0677], ["N", 0.3333, 0.1667, 0.0677], ["N", 0.5, 0.5, 0.0677], ["N", 0.6667, 0.8333, 0.0677], ["N", 0.5, 0.0, 0.0677], ["N", 0.6667, 0.3333, 0.0677], ["N", 0.8333, 0.6667, 0.0677], ["N", 0.8333, 0.1667, 0.0677], ["Ga", 0.0, 0.5, 0.1086], ["Ga", 0.1667, 0.8333, 0.1086], ["Ga", 0.0, 0.0, 0.1086], ["Ga", 0.1667, 0.3333, 0.1086], ["Ga", 0.3333, 0.6667, 0.1086], ["Ga", 0.3333, 0.1667, 0.1086], ["Ga", 0.5, 0.5, 0.1086], ["Ga", 0.6667, 0.8333, 0.1086], ["Ga", 0.5, 0.0, 0.1086], ["Ga", 0.6667, 0.3333, 0.1086], ["Ga", 0.8333, 0.6667, 0.1086], ["Ga", 0.8333, 0.1667, 0.1086], ["N", 0.1667, 0.6667, 0.122], ["N", 0.3333, 1.0, 0.122], ["N", 0.1667, 0.1667, 0.122], ["N", 0.3333, 0.5, 0.122], ["N", 0.5, 0.8333, 0.122], ["N", 0.5, 0.3333, 0.122], ["N", 0.6667, 0.6667, 0.122], ["N", 0.8333, 1.0, 0.122], ["N", 0.6667, 0.1667, 0.122], ["N", 0.8333, 0.5, 0.122], ["N", 0.0, 0.8333, 0.122], ["N", 1.0, 0.3333, 0.122], ["Ga", 0.1667, 0.6667, 0.1629], ["Ga", 0.3333, 1.0, 0.1629], ["Ga", 0.1667, 0.1667, 0.1629], ["Ga", 0.3333, 0.5, 0.1629], ["Ga", 0.5, 0.8333, 0.1629], ["Ga", 0.5, 0.3333, 0.1629], ["Ga", 0.6667, 0.6667, 0.1629], ["Ga", 0.8333, 1.0, 0.1629], ["Ga", 0.6667, 0.1667, 0.1629], ["Ga", 0.8333, 0.5, 0.1629], ["Ga", 0.0, 0.8333, 0.1629], ["Ga", 1.0, 0.3333, 0.1629], ["N", 0.0, 0.5, 0.1763], ["N", 0.1667, 0.8333, 0.1763], ["N", 0.0, 0.0, 0.1763], ["N", 0.1667, 0.3333, 0.1763], ["N", 0.3333, 0.6667, 0.1763], ["N", 0.3333, 0.1667, 0.1763], ["N", 0.5, 0.5, 0.1763], ["N", 0.6667, 0.8333, 0.1763], ["N", 0.5, 0.0, 0.1763], ["N", 0.6667, 0.3333, 0.1763], ["N", 0.8333, 0.6667, 0.1763], ["N", 0.8333, 0.1667, 0.1763], ["Ga", 0.0, 0.5, 0.2173], ["Ga", 0.1667, 0.8333, 0.2173], ["Ga", 0.0, 0.0, 0.2173], ["Ga", 0.1667, 0.3333, 0.2173], ["Ga", 0.3333, 0.6667, 0.2173], ["Ga", 0.3333, 0.1667, 0.2173], ["Ga", 0.5, 0.5, 0.2173], ["Ga", 0.6667, 0.8333, 0.2173], ["Ga", 0.5, 0.0, 0.2173], ["Ga", 0.6667, 0.3333, 0.2173], ["Ga", 0.8333, 0.6667, 0.2173], ["Ga", 0.8333, 0.1667, 0.2173], ["N", 0.1667, 0.6667, 0.2307], ["N", 0.3333, 1.0, 0.2307], ["N", 0.1667, 0.1667, 0.2307], ["N", 0.3333, 0.5, 0.2307], ["N", 0.5, 0.8333, 0.2307], ["N", 0.5, 0.3333, 0.2307], ["N", 0.6667, 0.6667, 0.2307], ["N", 0.8333, 1.0, 0.2307], ["N", 0.6667, 0.1667, 0.2307], ["N", 0.8333, 0.5, 0.2307], ["N", 0.0, 0.8333, 0.2307], ["N", 1.0, 0.3333, 0.2307], ["H", 0.3333, 1.0, 0.252], ["H", 0.1667, 0.1667, 0.252], ["H", 0.3333, 0.5, 0.252], ["H", 0.5, 0.8333, 0.252], ["H", 0.6667, 0.6667, 0.252], ["H", 0.6667, 0.1667, 0.252], ["H", 0.8333, 0.5, 0.252], ["H", 0.0, 0.8333, 0.252], ["H", 1.0, 0.3333, 0.252], ["O", 0.158, 0.822, 0.624], ["In", 0.9867, 0.8159, 0.6437], ["Y", 0.8235, 0.5099, 0.932], ["O", 0.5877, 0.4012, 0.7334], ["O", 0.001, 0.4984, 0.9584], ["Y", 0.94, 0.0466, 0.8787], ["In", 0.9417, 0.7663, 0.7077], ["O", 0.0328, 0.8341, 0.783], ["O", 0.1186, 0.5019, 0.9053], ["O", 0.8242, 0.1823, 0.9636], ["In", 0.0643, 0.858, 0.8271], ["In", 0.6983, 0.2021, 0.8743], ["Y", 0.2932, 0.005, 0.6845], ["O", 0.922, 0.8681, 0.8535], ["O", 0.3226, 0.3586, 0.8436], ["In", 0.2022, 0.5919, 0.8199], ["In", 0.1691, 0.6749, 0.6507], ["O", 0.5131, 0.0146, 0.628], ["In", 0.6675, 0.0234, 0.9401], ["O", 0.817, 0.3825, 0.8457], ["In", 0.8315, 0.8534, 0.9367], ["O", 0.0951, 0.7945, 0.6774], ["O", 0.3688, 0.4383, 0.9076], ["O", 0.3352, 0.6816, 0.6263], ["O", 0.1875, 0.7299, 0.7457], ["O", 0.0083, 0.5022, 0.6268], ["O", 0.8556, 0.8434, 0.6768], ["O", 0.7906, 0.2842, 0.6766], ["O", 0.1311, 0.1151, 0.765], ["O", 0.8076, 0.5596, 0.7933], ["In", 0.2252, 0.4302, 0.8758], ["O", 0.1111, 0.7029, 0.8378], ["O", 0.4796, 0.4821, 0.6262], ["O", 0.4044, 0.0583, 0.7223], ["O", 0.8897, 0.0803, 0.802], ["O", 0.0258, 0.9667, 0.9188], ["O", 0.9126, 0.6425, 0.8953], ["Y", 0.452, 0.0568, 0.8171], ["O", 0.3687, 0.1705, 0.9095], ["In", 0.4334, 0.4134, 0.71], ["In", 0.7768, 0.4246, 0.7084], ["O", 0.9003, 0.0799, 0.7343], ["O", 0.1908, 0.8254, 0.9585], ["O", 0.6721, 0.3443, 0.9619], ["In", 0.3103, 0.2994, 0.6436], ["O", 0.4616, 0.9583, 0.7749], ["Y", 0.9928, 0.5317, 0.8712], ["O", 0.3256, 0.2364, 0.6838], ["O", 0.0379, 0.478, 0.7909], ["O", 0.5081, 0.443, 0.7956], ["In", 0.6632, 0.78, 0.7036], ["In", 0.4823, 0.5703, 0.8273], ["O", 0.3482, 0.8079, 0.6799], ["In", 0.0116, 0.3521, 0.6538], ["Y", 0.2798, 0.2365, 0.8003], ["In", 0.4938, 0.7937, 0.7705], ["O", 0.8368, 0.6893, 0.9592], ["O", 0.3449, 0.6454, 0.9606], ["In", 0.8047, 0.1438, 0.7062], ["O", 0.3746, 0.6256, 0.7968], ["In", 0.1889, 0.6529, 0.9373], ["O", 0.123, 0.9807, 0.7154], ["O", 0.1324, 0.2876, 0.9604], ["In", 0.66, 0.5413, 0.6496], ["Y", 0.6836, 0.5916, 0.7642], ["O", 0.5684, 0.0362, 0.9025], ["In", 0.6686, 0.3986, 0.8194], ["Y", 0.2323, 0.9623, 0.7546], ["Y", 0.5656, 0.1832, 0.7541], ["Y", 0.1872, 0.1735, 0.9302], ["In", 0.9061, 0.9632, 0.7682], ["O", 0.6697, 0.9542, 0.6827], ["O", 0.6835, 0.8056, 0.7859], ["O", 0.6284, 0.4543, 0.908], ["Y", 0.2637, 0.6335, 0.7151], ["O", 0.0046, 0.9939, 0.6246], ["O", 0.665, 0.8479, 0.6268], ["O", 0.5469, 0.584, 0.6832], ["O", 0.3306, 0.1564, 0.9625], ["Y", 0.3584, 0.98, 0.9288], ["O", 0.2483, 0.3936, 0.7237], ["In", 0.0016, 0.6244, 0.7717], ["O", 0.0949, 0.2382, 0.8963], ["O", 0.536, 0.2121, 0.8521], ["Y", 0.8941, 0.2825, 0.8143], ["O", 0.8368, 0.0472, 0.9174], ["O", 0.8394, 0.1794, 0.6262], ["O", 0.244, 0.0526, 0.8268], ["O", 0.5272, 0.9322, 0.8371], ["O", 0.808, 0.1097, 0.8547], ["O", 0.3319, 0.7923, 0.9083], ["O", 0.815, 0.6745, 0.6226], ["O", 0.6678, 0.2273, 0.7984], ["Y", 0.4946, 0.8221, 0.8765], ["O", 0.3296, 0.1428, 0.6266], ["In", 0.4788, 0.6122, 0.9344], ["O", 0.5021, 0.4889, 0.9633], ["In", 0.5022, 0.3267, 0.941], ["O", 0.3461, 0.6242, 0.8552], ["O", 0.646, 0.7485, 0.9083], ["O", 0.8815, 0.5962, 0.736], ["O", 0.4995, 0.0048, 0.9623], ["O", 0.6604, 0.3657, 0.6253], ["In", 0.7142, 0.9324, 0.8239], ["In", 0.499, 0.8388, 0.6496], ["In", 0.1092, 0.1735, 0.7201], ["O", 0.1191, 0.5189, 0.6815], ["O", 0.8333, 0.3423, 0.9047], ["O", 0.1542, 0.3263, 0.627], ["O", 0.3894, 0.1508, 0.7798], ["O", 0.6316, 0.7588, 0.85], ["O", 0.4849, 0.7098, 0.731], ["In", 0.6725, 0.2047, 0.6412], ["O", 0.8047, 0.5711, 0.68], ["O", 0.7669, 0.2666, 0.7332], ["Y", 0.9759, 0.3001, 0.9301], ["O", 0.9868, 0.1848, 0.6811], ["Y", 0.8533, 0.0062, 0.6505], ["Y", 0.4564, 0.3295, 0.8754], ["Y", 0.7488, 0.6728, 0.8762], ["O", 0.6176, 0.506, 0.8492], ["O", 0.7967, 0.7859, 0.736], ["O", 0.669, 0.8465, 0.9616], ["O", 0.0747, 0.4075, 0.8448]]}, "structure_after_r2scan": {"lattice_angstrom": [[9.567, 5.524, 0.0], [-9.567, 5.524, 0.0], [0.0, 0.0, 47.816]], "sites_fractional": [["Ga", 1.0, 0.5019, 0.5881], ["Ga", 0.1665, 0.8316, 0.5857], ["Ga", 0.0029, 0.0016, 0.5861], ["Ga", 0.1633, 0.334, 0.5875], ["Ga", 0.3317, 0.6679, 0.5878], ["Ga", 0.3324, 0.1613, 0.5884], ["Ga", 0.4944, 0.4979, 0.5872], ["Ga", 0.6641, 0.8331, 0.588], ["Ga", 0.4985, 0.001, 0.588], ["Ga", 0.6642, 0.3432, 0.5864], ["Ga", 0.8302, 0.6679, 0.5846], ["Ga", 0.8346, 0.1695, 0.5864], ["N", 0.1657, 0.6648, 0.5731], ["N", 0.334, 0.9987, 0.5734], ["N", 0.1686, 0.1694, 0.5739], ["N", 0.33, 0.5006, 0.5741], ["N", 0.4995, 0.8357, 0.5741], ["N", 0.4948, 0.3323, 0.5732], ["N", 0.6603, 0.6659, 0.5734], ["N", 0.8326, 0.0007, 0.5741], ["N", 0.6658, 0.1713, 0.575], ["N", 0.8347, 0.5024, 0.5731], ["N", 0.9998, 0.8342, 0.5726], ["N", 0.9992, 0.335, 0.5735], ["Ga", 0.1666, 0.666, 0.5327], ["Ga", 0.3338, 0.0003, 0.5327], ["Ga", 0.1677, 0.1676, 0.533], ["Ga", 0.3328, 0.5002, 0.5331], ["Ga", 0.4998, 0.8336, 0.5331], ["Ga", 0.4988, 0.333, 0.5327], ["Ga", 0.665, 0.6665, 0.5326], ["Ga", 0.833, 0.9997, 0.5329], ["Ga", 0.6662, 0.1672, 0.5332], ["Ga", 0.8341, 0.5001, 0.5325], ["Ga", 0.0004, 0.8337, 0.5322], ["Ga", 0.0005, 0.3341, 0.5328], ["N", 0.0, 0.5, 0.5191], ["N", 0.1667, 0.8333, 0.5191], ["N", 0.0, 0.0, 0.5191], ["N", 0.1667, 0.3333, 0.5191], ["N", 0.3333, 0.6667, 0.5191], ["N", 0.3333, 0.1667, 0.5191], ["N", 0.5, 0.5, 0.5191], ["N", 0.6667, 0.8333, 0.5191], ["N", 0.5, 0.0, 0.5191], ["N", 0.6667, 0.3333, 0.5191], ["N", 0.8333, 0.6667, 0.5191], ["N", 0.8333, 0.1667, 0.5191], ["Ga", 0.0, 0.5, 0.4782], ["Ga", 0.1667, 0.8333, 0.4782], ["Ga", 0.0, 0.0, 0.4782], ["Ga", 0.1667, 0.3333, 0.4782], ["Ga", 0.3333, 0.6667, 0.4782], ["Ga", 0.3333, 0.1667, 0.4782], ["Ga", 0.5, 0.5, 0.4782], ["Ga", 0.6667, 0.8333, 0.4782], ["Ga", 0.5, 0.0, 0.4782], ["Ga", 0.6667, 0.3333, 0.4782], ["Ga", 0.8333, 0.6667, 0.4782], ["Ga", 0.8333, 0.1667, 0.4782], ["N", 0.1667, 0.6667, 0.4648], ["N", 0.3333, 1.0, 0.4648], ["N", 0.1667, 0.1667, 0.4648], ["N", 0.3333, 0.5, 0.4648], ["N", 0.5, 0.8333, 0.4648], ["N", 0.5, 0.3333, 0.4648], ["N", 0.6667, 0.6667, 0.4648], ["N", 0.8333, 1.0, 0.4648], ["N", 0.6667, 0.1667, 0.4648], ["N", 0.8333, 0.5, 0.4648], ["N", 0.0, 0.8333, 0.4648], ["N", 1.0, 0.3333, 0.4648], ["Ga", 0.1667, 0.6667, 0.4238], ["Ga", 0.3333, 1.0, 0.4238], ["Ga", 0.1667, 0.1667, 0.4238], ["Ga", 0.3333, 0.5, 0.4238], ["Ga", 0.5, 0.8333, 0.4238], ["Ga", 0.5, 0.3333, 0.4238], ["Ga", 0.6667, 0.6667, 0.4238], ["Ga", 0.8333, 1.0, 0.4238], ["Ga", 0.6667, 0.1667, 0.4238], ["Ga", 0.8333, 0.5, 0.4238], ["Ga", 0.0, 0.8333, 0.4238], ["Ga", 1.0, 0.3333, 0.4238], ["N", 0.0, 0.5, 0.4105], ["N", 0.1667, 0.8333, 0.4105], ["N", 0.0, 0.0, 0.4105], ["N", 0.1667, 0.3333, 0.4105], ["N", 0.3333, 0.6667, 0.4105], ["N", 0.3333, 0.1667, 0.4105], ["N", 0.5, 0.5, 0.4105], ["N", 0.6667, 0.8333, 0.4105], ["N", 0.5, 0.0, 0.4105], ["N", 0.6667, 0.3333, 0.4105], ["N", 0.8333, 0.6667, 0.4105], ["N", 0.8333, 0.1667, 0.4105], ["Ga", 0.0, 0.5, 0.3695], ["Ga", 0.1667, 0.8333, 0.3695], ["Ga", 0.0, 0.0, 0.3695], ["Ga", 0.1667, 0.3333, 0.3695], ["Ga", 0.3333, 0.6667, 0.3695], ["Ga", 0.3333, 0.1667, 0.3695], ["Ga", 0.5, 0.5, 0.3695], ["Ga", 0.6667, 0.8333, 0.3695], ["Ga", 0.5, 0.0, 0.3695], ["Ga", 0.6667, 0.3333, 0.3695], ["Ga", 0.8333, 0.6667, 0.3695], ["Ga", 0.8333, 0.1667, 0.3695], ["N", 0.1667, 0.6667, 0.3561], ["N", 0.3333, 1.0, 0.3561], ["N", 0.1667, 0.1667, 0.3561], ["N", 0.3333, 0.5, 0.3561], ["N", 0.5, 0.8333, 0.3561], ["N", 0.5, 0.3333, 0.3561], ["N", 0.6667, 0.6667, 0.3561], ["N", 0.8333, 1.0, 0.3561], ["N", 0.6667, 0.1667, 0.3561], ["N", 0.8333, 0.5, 0.3561], ["N", 0.0, 0.8333, 0.3561], ["N", 1.0, 0.3333, 0.3561], ["H", 0.3333, 1.0, 0.3348], ["H", 0.1667, 0.1667, 0.3348], ["H", 0.3333, 0.5, 0.3348], ["H", 0.5, 0.8333, 0.3348], ["H", 0.6667, 0.6667, 0.3348], ["H", 0.6667, 0.1667, 0.3348], ["H", 0.8333, 0.5, 0.3348], ["H", 0.0, 0.8333, 0.3348], ["H", 1.0, 0.3333, 0.3348], ["Ga", 0.0005, 0.4991, 0.9978], ["Ga", 0.1721, 0.8312, 0.9966], ["Ga", 0.002, 0.0004, 0.0075], ["Ga", 0.1636, 0.3297, 0.9977], ["Ga", 0.337, 0.6628, 0.999], ["Ga", 0.3349, 0.1637, 0.0006], ["Ga", 0.4999, 0.4969, 0.0011], ["Ga", 0.6651, 0.8329, 0.0001], ["Ga", 0.4995, 0.0001, 0.0003], ["Ga", 0.6684, 0.3321, 0.9998], ["Ga", 0.8314, 0.668, 0.9976], ["Ga", 0.8334, 0.1709, 0.0006], ["N", 0.1689, 0.6646, 0.0118], ["N", 0.3312, 0.996, 0.0134], ["N", 0.1691, 0.1676, 0.0138], ["N", 0.3307, 0.4943, 0.013], ["N", 0.4994, 0.832, 0.0133], ["N", 0.5009, 0.3307, 0.0139], ["N", 0.6674, 0.6676, 0.0132], ["N", 0.8338, 0.0009, 0.0135], ["N", 0.6654, 0.166, 0.0143], ["N", 0.8361, 0.5036, 0.0121], ["N", 0.0033, 0.8318, 0.012], ["N", 0.0021, 0.3356, 0.0131], ["Ga", 0.167, 0.6661, 0.0531], ["Ga", 0.3328, 0.9989, 0.0539], ["Ga", 0.1693, 0.1695, 0.055], ["Ga", 0.3325, 0.4993, 0.0538], ["Ga", 0.4992, 0.8329, 0.054], ["Ga", 0.5007, 0.3331, 0.0543], ["Ga", 0.6671, 0.6667, 0.054], ["Ga", 0.8315, 0.0003, 0.055], ["Ga", 0.6659, 0.1668, 0.0544], ["Ga", 0.8341, 0.5004, 0.0533], ["Ga", 0.0008, 0.8305, 0.0542], ["Ga", 0.001, 0.3347, 0.0537], ["N", 0.0, 0.5, 0.0677], ["N", 0.1667, 0.8333, 0.0677], ["N", 0.0, 0.0, 0.0677], ["N", 0.1667, 0.3333, 0.0677], ["N", 0.3333, 0.6667, 0.0677], ["N", 0.3333, 0.1667, 0.0677], ["N", 0.5, 0.5, 0.0677], ["N", 0.6667, 0.8333, 0.0677], ["N", 0.5, 0.0, 0.0677], ["N", 0.6667, 0.3333, 0.0677], ["N", 0.8333, 0.6667, 0.0677], ["N", 0.8333, 0.1667, 0.0677], ["Ga", 0.0, 0.5, 0.1086], ["Ga", 0.1667, 0.8333, 0.1086], ["Ga", 0.0, 0.0, 0.1086], ["Ga", 0.1667, 0.3333, 0.1086], ["Ga", 0.3333, 0.6667, 0.1086], ["Ga", 0.3333, 0.1667, 0.1086], ["Ga", 0.5, 0.5, 0.1086], ["Ga", 0.6667, 0.8333, 0.1086], ["Ga", 0.5, 0.0, 0.1086], ["Ga", 0.6667, 0.3333, 0.1086], ["Ga", 0.8333, 0.6667, 0.1086], ["Ga", 0.8333, 0.1667, 0.1086], ["N", 0.1667, 0.6667, 0.122], ["N", 0.3333, 1.0, 0.122], ["N", 0.1667, 0.1667, 0.122], ["N", 0.3333, 0.5, 0.122], ["N", 0.5, 0.8333, 0.122], ["N", 0.5, 0.3333, 0.122], ["N", 0.6667, 0.6667, 0.122], ["N", 0.8333, 1.0, 0.122], ["N", 0.6667, 0.1667, 0.122], ["N", 0.8333, 0.5, 0.122], ["N", 0.0, 0.8333, 0.122], ["N", 1.0, 0.3333, 0.122], ["Ga", 0.1667, 0.6667, 0.1629], ["Ga", 0.3333, 1.0, 0.1629], ["Ga", 0.1667, 0.1667, 0.1629], ["Ga", 0.3333, 0.5, 0.1629], ["Ga", 0.5, 0.8333, 0.1629], ["Ga", 0.5, 0.3333, 0.1629], ["Ga", 0.6667, 0.6667, 0.1629], ["Ga", 0.8333, 1.0, 0.1629], ["Ga", 0.6667, 0.1667, 0.1629], ["Ga", 0.8333, 0.5, 0.1629], ["Ga", 0.0, 0.8333, 0.1629], ["Ga", 1.0, 0.3333, 0.1629], ["N", 0.0, 0.5, 0.1763], ["N", 0.1667, 0.8333, 0.1763], ["N", 0.0, 0.0, 0.1763], ["N", 0.1667, 0.3333, 0.1763], ["N", 0.3333, 0.6667, 0.1763], ["N", 0.3333, 0.1667, 0.1763], ["N", 0.5, 0.5, 0.1763], ["N", 0.6667, 0.8333, 0.1763], ["N", 0.5, 0.0, 0.1763], ["N", 0.6667, 0.3333, 0.1763], ["N", 0.8333, 0.6667, 0.1763], ["N", 0.8333, 0.1667, 0.1763], ["Ga", 0.0, 0.5, 0.2173], ["Ga", 0.1667, 0.8333, 0.2173], ["Ga", 0.0, 0.0, 0.2173], ["Ga", 0.1667, 0.3333, 0.2173], ["Ga", 0.3333, 0.6667, 0.2173], ["Ga", 0.3333, 0.1667, 0.2173], ["Ga", 0.5, 0.5, 0.2173], ["Ga", 0.6667, 0.8333, 0.2173], ["Ga", 0.5, 0.0, 0.2173], ["Ga", 0.6667, 0.3333, 0.2173], ["Ga", 0.8333, 0.6667, 0.2173], ["Ga", 0.8333, 0.1667, 0.2173], ["N", 0.1667, 0.6667, 0.2307], ["N", 0.3333, 1.0, 0.2307], ["N", 0.1667, 0.1667, 0.2307], ["N", 0.3333, 0.5, 0.2307], ["N", 0.5, 0.8333, 0.2307], ["N", 0.5, 0.3333, 0.2307], ["N", 0.6667, 0.6667, 0.2307], ["N", 0.8333, 1.0, 0.2307], ["N", 0.6667, 0.1667, 0.2307], ["N", 0.8333, 0.5, 0.2307], ["N", 0.0, 0.8333, 0.2307], ["N", 1.0, 0.3333, 0.2307], ["H", 0.3333, 1.0, 0.252], ["H", 0.1667, 0.1667, 0.252], ["H", 0.3333, 0.5, 0.252], ["H", 0.5, 0.8333, 0.252], ["H", 0.6667, 0.6667, 0.252], ["H", 0.6667, 0.1667, 0.252], ["H", 0.8333, 0.5, 0.252], ["H", 0.0, 0.8333, 0.252], ["H", 1.0, 0.3333, 0.252], ["O", 0.1566, 0.8211, 0.6237], ["In", 0.9877, 0.8182, 0.6436], ["Y", 0.8254, 0.5112, 0.932], ["O", 0.5888, 0.402, 0.7334], ["O", 0.0015, 0.4984, 0.9583], ["Y", 0.9396, 0.0463, 0.8786], ["In", 0.9419, 0.7656, 0.7075], ["O", 0.0323, 0.8362, 0.7828], ["O", 0.1189, 0.5018, 0.9052], ["O", 0.824, 0.1815, 0.9633], ["In", 0.0652, 0.8589, 0.827], ["In", 0.6993, 0.2025, 0.8742], ["Y", 0.2939, 0.0058, 0.6846], ["O", 0.9236, 0.8688, 0.8536], ["O", 0.3239, 0.3586, 0.8435], ["In", 0.2032, 0.5917, 0.8199], ["In", 0.1688, 0.6754, 0.6507], ["O", 0.5137, 0.0138, 0.6279], ["In", 0.6666, 0.0231, 0.9398], ["O", 0.8189, 0.3826, 0.8454], ["In", 0.8311, 0.8538, 0.9368], ["O", 0.0962, 0.7963, 0.6773], ["O", 0.3677, 0.4361, 0.9075], ["O", 0.3352, 0.6836, 0.6262], ["O", 0.1892, 0.7329, 0.7458], ["O", 0.0099, 0.5023, 0.6266], ["O", 0.8549, 0.8426, 0.6766], ["O", 0.7889, 0.2824, 0.6768], ["O", 0.134, 0.1171, 0.7649], ["O", 0.8093, 0.5601, 0.7931], ["In", 0.2255, 0.4299, 0.8756], ["O", 0.1107, 0.7023, 0.8373], ["O", 0.4802, 0.4821, 0.6261], ["O", 0.4052, 0.0599, 0.7223], ["O", 0.8899, 0.0805, 0.8016], ["O", 0.0255, 0.9687, 0.919], ["O", 0.9149, 0.6432, 0.8952], ["Y", 0.453, 0.0562, 0.817], ["O", 0.3687, 0.1696, 0.909], ["In", 0.4348, 0.4145, 0.7101], ["In", 0.7774, 0.4244, 0.7087], ["O", 0.9025, 0.0796, 0.7343], ["O", 0.1908, 0.8248, 0.9584], ["O", 0.6738, 0.3448, 0.9617], ["In", 0.31, 0.3007, 0.6437], ["O", 0.4639, 0.9581, 0.7748], ["Y", 0.9935, 0.531, 0.8712], ["O", 0.3255, 0.2369, 0.684], ["O", 0.0398, 0.4785, 0.7905], ["O", 0.5101, 0.4441, 0.7955], ["In", 0.6641, 0.78, 0.7038], ["In", 0.4839, 0.5713, 0.8274], ["O", 0.3477, 0.8066, 0.6799], ["In", 0.011, 0.3519, 0.6537], ["Y", 0.2824, 0.2367, 0.8001], ["In", 0.4945, 0.7925, 0.7705], ["O", 0.8361, 0.6893, 0.9591], ["O", 0.3453, 0.6446, 0.9604], ["In", 0.8071, 0.1441, 0.7062], ["O", 0.3755, 0.6252, 0.7968], ["In", 0.1895, 0.6528, 0.9371], ["O", 0.1232, 0.981, 0.7154], ["O", 0.1319, 0.287, 0.9604], ["In", 0.6613, 0.5419, 0.6495], ["Y", 0.6843, 0.5919, 0.7644], ["O", 0.5674, 0.0366, 0.9022], ["In", 0.6708, 0.3991, 0.8193], ["Y", 0.2325, 0.9638, 0.7544], ["Y", 0.567, 0.1815, 0.7542], ["Y", 0.1887, 0.1757, 0.9299], ["In", 0.9085, 0.9631, 0.7682], ["O", 0.6696, 0.9539, 0.6831], ["O", 0.6831, 0.8046, 0.7859], ["O", 0.6299, 0.4541, 0.9078], ["Y", 0.2629, 0.6321, 0.7153], ["O", 0.004, 0.9957, 0.6246], ["O", 0.6646, 0.8484, 0.6267], ["O", 0.5481, 0.5842, 0.6832], ["O", 0.3305, 0.1566, 0.9623], ["Y", 0.3573, 0.9797, 0.9285], ["O", 0.2493, 0.3956, 0.7233], ["In", 0.0036, 0.6259, 0.7717], ["O", 0.0944, 0.2381, 0.8962], ["O", 0.5372, 0.2128, 0.8517], ["Y", 0.896, 0.2829, 0.814], ["O", 0.8351, 0.0469, 0.9169], ["O", 0.8395, 0.1802, 0.6261], ["O", 0.2452, 0.052, 0.8265], ["O", 0.5262, 0.93, 0.8367], ["O", 0.8082, 0.109, 0.8546], ["O", 0.332, 0.7921, 0.908], ["O", 0.8162, 0.6754, 0.6225], ["O", 0.6691, 0.2265, 0.7984], ["Y", 0.4958, 0.8231, 0.8764], ["O", 0.3309, 0.1451, 0.6266], ["In", 0.4783, 0.6098, 0.9342], ["O", 0.502, 0.4873, 0.9631], ["In", 0.5037, 0.3257, 0.9408], ["O", 0.347, 0.6246, 0.8554], ["O", 0.6468, 0.7464, 0.9083], ["O", 0.8838, 0.5963, 0.736], ["O", 0.4988, 0.0046, 0.9621], ["O", 0.661, 0.3655, 0.6253], ["In", 0.715, 0.9323, 0.8237], ["In", 0.4987, 0.8381, 0.6498], ["In", 0.1117, 0.1748, 0.72], ["O", 0.1183, 0.5185, 0.6816], ["O", 0.835, 0.344, 0.9044], ["O", 0.1543, 0.327, 0.6268], ["O", 0.3913, 0.1504, 0.7797], ["O", 0.6339, 0.7599, 0.8501], ["O", 0.4847, 0.7099, 0.7308], ["In", 0.672, 0.2038, 0.6413], ["O", 0.8044, 0.5691, 0.68], ["O", 0.7686, 0.2663, 0.7333], ["Y", 0.9756, 0.2998, 0.93], ["O", 0.9882, 0.1852, 0.6809], ["Y", 0.8517, 0.0061, 0.6504], ["Y", 0.4581, 0.3294, 0.8753], ["Y", 0.7507, 0.6736, 0.8763], ["O", 0.6202, 0.5069, 0.8493], ["O", 0.7974, 0.7853, 0.7361], ["O", 0.67, 0.8475, 0.9616], ["O", 0.0762, 0.4071, 0.8444]]}, "definitions": "The barrier for holes is the channel's valence edge less the insulator's, and that for electrons is the insulator's conduction edge less the channel's. By our own rule, the glass's valence edge passes over one filled level for every 20 anions, which in oxides usually puts it 0.2 to 0.7 eV under the highest, and with nitrogen can put it further. Its conduction edge passes over up to as many empty levels that are spread over fewer than ten atoms.", "run_times": ["r²SCAN and HSE06 on the channel's crystal (4 atoms): 11 s on 16 vCPUs (Intel Xeon).", "melt, quench and vibrations of the glass with PET-MAD, 6 runs (105 atoms): 1,404 to 2,245 s each on 4 vCPUs (AMD EPYC).", "r²SCAN relaxation of the glass in the DFT code, 6 runs (105 atoms): 129 to 662 s each on 16 vCPUs (AMD EPYC, Intel Xeon).", "levels of the glass in the DFT code, once with HSE06 and twice with dielectric-dependent PBE0, 6 runs (105 atoms): 390 to 559 s each on 16 vCPUs (Intel Xeon).", "melt and quench of the insulator on the channel with PET-MAD, 10 runs (292 atoms): 1,237 to 1,645 s each on 16 vCPUs (AMD EPYC).", "r²SCAN relaxation of the stack in the DFT code, 10 runs (382 atoms): 281 to 666 s each on 16 vCPUs (AMD EPYC, Intel Xeon)."]}